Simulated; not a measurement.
{"formula": "La8Co3Ni2", "space_group": "C2/m", "property": "electric field gradients and quadrupole couplings", "method": {"name": "r²SCAN", "program": "our DFT code", "known_error": "In our tests on 74 crystals, 83 quadrupole couplings of various elements lay typically 10% from the measured ones, and within 25% four times in five, though small ones can be far off."}, "notes": ["The gradients are for atoms at rest. Vzz is the tensor's principal value of largest size. A coupling is the size of eQVzz/h, for the isotope's tabulated quadrupole moment Q (Stone, IAEA, INDC(NDS)-0833, 2021). A site's number counts its element's sites in the structure's order.", "The gradient at Ni is less sure than the known error says. In our repeats of gradients over 0.3 × 10²¹ V/m² that passed our other checks, our DFT code's and VASP's sizes differed by over a quarter at 17 of 48 sites of Ni and 12 of 44 of Ir, against 4% of all others.", "At La1, La2, La3 and Ni, a coarser mesh of k-points may change the gradient by up to a quarter, or by 0.04 × 10²¹ V/m² where it is small.", "The remaining notes are on the crystal's structure and ground state.", "r²SCAN puts the magnetic metals Cr, Fe and Co too low in energy beside many of their compounds, so one that has been made can seem unstable, most of all where that element is among its competing phases."], "values": {"sites": {"La1": {"Vzz_1e21_V_per_m2": 6.26, "asymmetry": 0.09, "isotope": "139La", "quadrupole_coupling_size_MHz": 31.2, "highest_NQR_line_MHz": 6.67}, "La2": {"Vzz_1e21_V_per_m2": -4.85, "asymmetry": 0.07, "isotope": "139La", "quadrupole_coupling_size_MHz": 24.2, "highest_NQR_line_MHz": 5.17}, "La3": {"Vzz_1e21_V_per_m2": 4.99, "asymmetry": 0.73, "isotope": "139La", "quadrupole_coupling_size_MHz": 24.9, "highest_NQR_line_MHz": 5.03}, "Co1": {"Vzz_1e21_V_per_m2": 2.98, "asymmetry": 0.63, "Vzz_axis": "at 20° to its shortest bond (to La)", "isotope": "59Co", "quadrupole_coupling_size_MHz": 30.3, "highest_NQR_line_MHz": 6.21}, "Co2": {"Vzz_1e21_V_per_m2": -4.59, "asymmetry": 0.6, "Vzz_axis": "towards a neighbouring La", "isotope": "59Co", "quadrupole_coupling_size_MHz": 46.6, "highest_NQR_line_MHz": 9.61}, "Ni": {"Vzz_1e21_V_per_m2": -4.35, "asymmetry": 0.71, "isotope": "61Ni", "quadrupole_coupling_size_MHz": 17.0, "highest_NQR_line_MHz": 9.21}}}, "structure": {"cell": {"a": 12.924, "b": 8.184, "c": 7.022, "beta": 89.64}, "sites": [["La", "4i", 0.1044, 0, 0.3315], ["La", "4i", 0.3919, 0, 0.663], ["La", "8j", 0.1283, 0.2512, 0.8415], ["Co", "2a", 0, 0, 0], ["Co", "4h", 0, 0.2644, 0.5], ["Ni", "4i", 0.2388, 0, 0.9955]], "relaxed_in": "r²SCAN", "starting_structure": "a calculated one from the Alexandria database"}, "ground_state": {"method": "r²SCAN", "program": "our DFT code", "energy_above_hull_meV_per_atom": 121, "magnetic_order": "none"}, "notes_on_the_results": {"notes": ["By Löwdin's projections, Co1's d orbitals hold 8.02 electrons, and dxy + dx²−y² − (dxz + dyz)/2 − dz² is −0.03, with z along the axis of Vzz; Co2's d orbitals hold 8.03 electrons, and dxy + dx²−y² − (dxz + dyz)/2 − dz² is +0.03, with z along the axis of Vzz. These counts move charge from anions to cations, so they compare only between sites with like neighbours, and to about 0.03 electron. A positive imbalance makes Vzz more positive, but uneven p orbitals, which aren't counted, often outweigh it."]}, "run_times": {"this_property": ["Our DFT code, r²SCAN single point with electric field gradients, 2 runs (13 atoms): 27 s (240 k-points) and 50 s (504 k-points) on 16 vCPUs (AMD EPYC).", "Our DFT code, r²SCAN single point (13 atoms, 240 k-points): 38 s on 16 vCPUs (Intel Xeon).", "Together these used 31 vCPU-minutes."]}}